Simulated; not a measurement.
{"formula": "GeS2", "space_group": "Fdd2", "property": "relaxed structure and ground state", "method": {"name": "r²SCAN0", "program": "dft", "in_general": "The crystal is relaxed with density functional theory in a plane-wave PAW code, using r²SCAN0, a hybrid of r²SCAN with a quarter of exact exchange, with spin. DFT starts from a learned potential's guess (PET-MAD or PET-OMat) where that lies near the starting structure, and from the starting structure too where the guess goes far. A few collinear magnetic orders are tried wherever a moment survives, and the relaxation keeps the starting symmetry unless such an order lowers it. All this is at 0 K, for perfectly ordered crystals, without zero-point energy, spin–orbit coupling, a Hubbard U or long-range dispersion forces. Here r²SCAN relaxes each crystal first and searches its magnetic orders. r²SCAN0 then relaxes it again on a coarser k-mesh, and its energy is corrected to the usual mesh by the change that r²SCAN shows between the two. In HSE06, where we tested it, that leaves an error of about 2 meV per atom in an insulator, and up to 20 in a metal. Where both functionals give a crystal no moments and a gap of over 0.15 eV, and r²SCAN shows that the coarser mesh displaces its structure, that is corrected in the same way.", "caveats": ["Here k is in the reciprocal axes of the conventional cell. r²SCAN0 is meant for wide gaps. In our tests, those that it put under 5 eV were 0.8 eV too wide on average."]}, "structure": {"cell": {"a": 11.09, "b": 22.596, "c": 7.959}, "sites": [["Ge", "8a", 0, 0, 0], ["Ge", "16b", 0.1154, 0.1127, 0.2396], ["S", "16b", 0.0434, 0.4272, 0.3237], ["S", "16b", 0.0809, 0.371, 0.7564], ["S", "16b", 0.0877, 0.2733, 0.3977]], "relaxed_in": "r²SCAN0", "starting_structure": "a calculated one from the Materials Project", "before_relaxation": {"space_group": "Fdd2", "cell": {"a": 11.668, "b": 22.674, "c": 7.262}, "sites": [["Ge", "8a", 0, 0, 0], ["Ge", "16b", 0.1211, 0.1128, 0.2565], ["S", "16b", 0.0483, 0.4265, 0.3112], ["S", "16b", 0.0655, 0.3714, 0.795], ["S", "16b", 0.0912, 0.2724, 0.4061]]}}, "values": {"volume_Å3_per_atom": 27.7, "density_g_per_cm3": 2.73, "formation_energy_eV_per_atom": -0.435, "band_gap_eV": 4.63, "least_direct_gap_eV": 4.67, "magnetic_order": "none"}, "notes_on_the_results": {"notes": ["Relaxed GeS₂: space group Fdd2, 18 atoms in the primitive cell, 27.70 Å³ per atom, 2.73 g/cm³", "Neighbours: Ge1 has 4 S (2 at 2.21 and 2 at 2.22 Å) [GeS₄ tetrahedron, angles 101 to 116°]. Ge2 has 4 S at 2.21 Å [GeS₄ tetrahedron, angles 101 to 114°]. S1 has 2 Ge at 2.21 and 2.22 Å (102° apart). S2 has 2 Ge at 2.21 Å (103° apart). S3 has 2 Ge at 2.21 Å (102° apart). The shortest Ge–Ge distance is 3.43 Å.", "Formation energy: −0.435 eV per atom, from Ge (space group Fd-3m) and orthorhombic S₈ (space group Fddd).", "Magnetism: no moments.", "r²SCAN had relaxed the crystal to 26.84 Å³ per atom.", "Band gap (r²SCAN0): 4.63 eV, indirect, from a point near k = (0.52, 0, 0.4) to Γ. The least direct gap is 4.67 eV, at a point near k = (0.42, 0.98, 0.44). On this structure r²SCAN's gap is 2.90 eV, and its least direct gap is 2.95 eV. Here k is in the reciprocal axes of the conventional cell. r²SCAN0 is meant for wide gaps. In our tests, those that it put under 5 eV were 0.8 eV too wide on average."]}, "run_times": {"this_calculation": ["The learned potential PET-MAD, first guess at the structure, which DFT may not use (18 atoms): 12 s on 4 vCPUs (AMD EPYC).", "r²SCAN single point, 4 runs (18 atoms): from 10 s (15 k-points) to 32 s (20 k-points, spin-polarised) on 4 vCPUs (AMD EPYC), summing to 90 s.", "r²SCAN relaxation (18 atoms, 20 k-points, 7 steps): 23 s on 4 vCPUs (AMD EPYC 9R45).", "r²SCAN0 relaxation, 2 runs (18 atoms, 15 k-points): 29 s (2 steps) and 1.9 min (8 steps) on 16 vCPUs (AMD EPYC).", "r²SCAN single point with band energies, 3 runs (18 atoms, 25 k-points): from 21 s (bands at 54 k-points) to 27 s (bands at 59 k-points) on 16 vCPUs (Intel Xeon), summing to 71 s.", "r²SCAN0 single point with band energies (18 atoms, 25 k-points, bands at 6 k-points): 59 s on 16 vCPUs (AMD EPYC).", "Together these used 81 vCPU-minutes."]}}